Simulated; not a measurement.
{"formula": "CaScMg2Pd4", "space_group": "R-3m", "property": "optical response and colour of a metal", "method": {"name": "r²SCAN", "program": "dft", "known_error": "In our tests on 21 metals, its reflectance near 633 nm missed the measured one by 4 percentage points in the median, but by 19 to 28 in copper, TiN and AuAl₂, and in an earlier test by 38 in VN."}, "notes": ["The spectrum is that of independent particles, without local fields or spin–orbit coupling. The free electrons' damping isn't calculated, but taken as 0.1 eV. The transitions between bands are smeared by 0.1 eV, and their lifetimes, which would smooth peaks and dips, are left out.", "A reflectance is a flat surface's at normal incidence, and the colour is that of its mirror reflection in daylight. They and ε are means over polarisations. The film is free-standing and has that mean ε, and the sunlight is AM1.5G. The sphere is far smaller than the wavelength, and a value for a range is a mean over photon energy. The dip is the lowest clear local minimum from 390 to 750 nm, and its place is only rough.", "The lowest plasmon is taken as the first energy at which ε₁ rises through zero with an ε₂ under 2, or under 5 if that zero is sharp. The strongest peak of energy loss can lie far higher. Over 8 eV ε₁ often grazes zero, so the plasmon can be many eV wide, and another zero could have counted. Its energy hasn't been tested against measurement."], "values": {"unscreened_plasma_energy_of_free_electrons_eV": 5.76, "least_unscreened_plasma_energy_over_polarisations_eV": 5.22, "polarisation_of_plasmon_and_onset": "across c", "lowest_plasmon_eV": 10.82, "interband_onset_eV": null, "reflectance_percent": {"450 nm": 46, "550 nm": 52, "633 nm": 58, "650 nm": 60}, "permittivity_at_633_nm": {"ε1": -5.4, "ε2": 7.5}, "dip_in_reflectance": {"wavelength_nm": 570, "reflectance_percent": 50}, "interband_ε2": {"0.5 eV": 119, "0.75 eV": 34, "1 eV": 12, "1.25 eV": 6.8, "1.5 eV": 4.8, "2 eV": 7.1, "3 eV": 6.2, "5 eV": 6.1}, "plasmonic_quality_−ε1/ε2_at_633_nm": 0.73, "colour_CIELAB": {"L*": 78, "a*": -1, "b*": 6, "C*": 6}, "sunlight_absorbed_by_an_opaque_piece_percent": 29, "daylight_through_a_10_nm_film_percent": 43, "width_of_hyperbolic_range_eV": 0.0, "absorption_of_a_small_sphere_in_water_um2_per_um3": {"400 to 700 nm": 34, "700 to 1350 nm": 3.9}, "mean_interband_ε2_from_800_to_2500_nm": 25}, "structure": {"cell": {"a": 4.622, "c": 23.192}, "sites": [["Ca", "3a", 0, 0, 0], ["Sc", "3b", 0, 0, 0.5], ["Mg", "6c", 0, 0, 0.2479], ["Pd", "6c", 0, 0, 0.1289], ["Pd", "6c", 0, 0, 0.384]], "relaxed_in": "r²SCAN", "starting_structure": "a calculated one from the Alexandria database"}, "ground_state": {"method": "r²SCAN", "program": "dft", "energy_above_hull_meV_per_atom": 40, "magnetic_order": "none"}, "notes_on_the_results": {"notes": ["The free electrons' plasma energy is 5.76 eV (6.0 across c and 5.2 along c). The plasmon is given for light polarised across c, where the crystal conducts best. That polarisation's ε₁ first rises through zero at 3.99 eV, but with an ε₂ of 6.1 that is too damped to count as a plasmon. The lowest zero that is sharp, or has little loss, is the plasmon at 10.82 eV.", "Up to 8 eV, the mean ε₂ of the transitions between bands has a local peak of 9.4 at 2.3 eV. For light polarised across c, the ε₂ of the transitions between bands is already over 1 at 0.3 eV, the lowest energy that is looked at, so no onset is given. A clear window, in which it stays under 1 just above the plasmon, is looked for only where the plasmon lies under 5 eV.", "At 633 nm, depending on the polarisation, it reflects 59% across c and 56% along c, a contrast of 2 points by the unrounded values.", "The absorption of a small sphere of it in water has no strong, clear peak between 0.5 and 5 eV, but rises to 77 μm² per μm³ by 5 eV. The sphere's plasmon needs ε₁ near −3.5 and a small ε₂.", "From 3.19 eV to 3.98 eV, ε₁ is negative for one polarisation and positive for another, and that is the widest of several such stretches. But to count as hyperbolic it has to be larger in size than ε₂ in both, and no such range is 0.05 eV wide. Within that stretch it comes nearest at 3.40 eV, where ε is −0.82 + 6.9i across c and 0.50 + 6.9i along c."]}, "run_times": {"this_property": ["r²SCAN single point with independent-particle optics (8 atoms, 500 k-points, 131 bands, k·p interpolation between the k-points): 1.8 min on 4 vCPUs (Intel Xeon)."]}}